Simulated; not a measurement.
{"material": "amorphous SiO₂/largely crystalline HfO₂ with an oxide layer of 75% Lu and 25% Be", "family": "dipole layers between amorphous silica and largely crystalline hafnia", "design": {"dopant": "Lu", "codopant": "Be", "share": 25}, "added_cations_1e14_per_cm2": {"Be": 1.81, "Lu": 5.44}, "method": "Learned potentials made this structure. NEP89 quenched the two films, and PET-MAD relaxed them, and then, with every mass set to 25 u, melted the middle of the stack at 5000 K, held it at 3200 K for 4.5 ps, cooled it to 1400 K in 9 ps and then to 100 K, and relaxed it. r²SCAN at 500 eV (PAW, Γ point, dipole correction) then relaxed it for up to 12 steps, towards 0.12 eV/Å. Atoms tagged 0 stayed where the potentials put them, and those tagged 2 moved as one body. The undoped stacks' and crystalline oxides' values were calculated beforehand in the DFT code, with the same PAW files. A threshold shift is the vacuum step of a blank, which is the same stack with a layer of HfO₂, less this stack's.", "check_against_measurements": "This method missed its check: for six elements, differences between mean shifts were 0.32 V off, where 0.25 was allowed and predicting no change gives 0.44. That supports a large change's direction, and not its size. The other quantities are unchecked. No measured shift was compared for Be. No measured shift was compared for Lu.", "limits": "There is no silicon channel, gate metal or fixed charge, and the layer was put at the interface by hand. The potentials have no explicit long-range electrostatics. PET-MAD's energies favour large dipoles more than r²SCAN's do, so it probably exaggerates differences between layers. The slab's free faces can set its gap. The melt's height is fixed by an assumed volume for each oxide, which the added thickness mostly repeats.", "note": "This is one small glass. Its step scatters from glass to glass by 0.6 to 1.2 V, depending on the layer, so only the mean of many is a prediction. A state's shares are as the DFT code divides it among the atoms, and another division would give other shares.", "zero_of_the_shifts": "The blank only adds HfO₂ to HfO₂, which should shift nothing, yet its vacuum step lies 0.26 ± 0.05 V from that of the stack with no layer, for an unknown cause. So the zero of these shifts is unsure by about that much, and those from the blank were mostly more negative than the measured ones. This layer's mean shift is negative from the blank and positive from the stack with no layer, so the calculation doesn't show which way it moves a threshold.", "threshold_shift_of_all_cells_V": {"mean": -0.246, "standard_error": 0.077, "cells": 128, "mean_from_the_stack_with_no_layer": 0.019}, "r2SCAN": {"vacuum_step_hafnia_less_silica_eV": -2.015, "slab_gap_eV": 3.444, "highest_filled_state_shares": {"O": 0.95, "Si": 0.03, "Hf": 0.0, "Lu": 0.03, "Be": 0.0}, "lowest_empty_state_shares": {"O": 0.42, "Si": 0.0, "Hf": 0.58, "Lu": 0.0, "Be": 0.0}, "threshold_shift_V": 0.72, "largest_force_left_eV_per_angstrom": 0.066, "dopants": {"Be": {"effective_coordination_number": 2.94, "oxygen_bond_angstrom": 1.553, "share_of_its_oxygens_on_Si": 0.83, "share_of_its_oxygens_on_Hf": 0.17}, "Lu": {"effective_coordination_number": 5.22, "oxygen_bond_angstrom": 2.218, "share_of_its_oxygens_on_Si": 0.69, "share_of_its_oxygens_on_Hf": 0.48}}, "Si_O_Si_bridges": 37, "oxygens_on_one_Si": 22, "O_O_bonds": 0}, "structure_from_the_learned_potentials": {"cell_angstrom": [10.5, 10.5, 29.0], "elements": "O O Si O O O O Si O O O Si O O O Si O Si Si O O O O O O O Si O Si Si O O O Si O O Si O Si O Si O O O O Si O O Si O Si O O O O Si O O Si O O Si Si O O Si Si O Si Si O O O O Hf O O O O O O O O O Hf Hf O Hf Hf O O Hf O Hf O O O Hf O Hf Hf O O O O O O Hf Hf O O O Hf Hf O O Hf O Hf O O Hf O O O Hf O O O O Hf Hf O Hf O O O Hf O O O O Hf Hf O O O Lu O O O Lu Lu Be Lu O Lu O O Be Lu O O", "tags": "1000100110000110010010110010011010101111100110011111001110000100111100112212111222122212111221121121212122212211121212112222122111122211211121211111111111111111111", "positions_angstrom": [[6.065, 9.399, 10.215], [10.329, 9.98, 5.627], [3.38, 1.358, 6.33], [6.757, 5.049, 8.523], [0.834, 9.569, 10.089], [6.169, 8.656, 5.826], [4.841, 9.188, 8.009], [0.362, 0.149, 15.838], [5.296, 8.277, 12.543], [3.032, 5.545, 5.401], [8.821, 7.913, 5.702], [7.364, 7.682, 6.37], [7.902, 3.769, 6.554], [7.518, 7.558, 10.912], [1.112, 10.141, 14.504], [0.332, 0.782, 6.445], [10.494, 8.426, 7.735], [3.792, 2.238, 9.4], [10.331, 9.633, 8.824], [9.469, 2.91, 8.551], [8.548, 4.556, 10.441], [4.723, 3.605, 9.151], [6.016, 4.737, 11.134], [4.564, 0.888, 9.97], [10.488, 4.592, 6.846], [1.016, 7.548, 5.436], [8.738, 3.022, 10.002], [3.54, 8.05, 6.064], [9.413, 3.357, 6.99], [6.52, 8.754, 11.614], [3.247, 0.797, 13.333], [0.295, 0.471, 8.048], [7.136, 2.648, 9.787], [10.304, 8.426, 6.105], [1.718, 2.929, 13.562], [1.853, 0.997, 6.009], [0.96, 6.247, 16.233], [1.038, 6.188, 17.931], [2.512, 9.886, 13.718], [3.538, 2.638, 15.351], [1.998, 8.714, 10.81], [9.912, 2.078, 6.123], [6.963, 6.157, 6.066], [6.735, 4.299, 13.402], [0.887, 4.922, 9.407], [3.625, 4.202, 6.168], [1.872, 6.428, 7.567], [0.044, 7.41, 15.706], [8.283, 7.9, 9.41], [2.511, 2.602, 10.281], [6.203, 4.013, 9.682], [2.115, 9.08, 12.384], [3.558, 1.579, 7.937], [3.666, 2.724, 5.478], [9.743, 2.332, 11.048], [4.672, 9.825, 9.52], [3.642, 9.126, 14.647], [4.324, 0.111, 5.863], [2.386, 6.914, 6.083], [5.187, 4.408, 6.535], [7.48, 7.823, 7.969], [0.316, 6.149, 10.396], [4.714, 9.126, 6.407], [2.556, 3.998, 7.391], [9.562, 6.908, 9.663], [3.288, 2.413, 13.701], [6.63, 5.201, 14.767], [1.561, 7.167, 10.62], [6.7, 4.818, 6.912], [1.29, 4.928, 7.803], [10.499, 5.415, 11.804], [8.834, 9.439, 9.425], [6.43, 5.697, 23.534], [1.18, 8.451, 21.774], [9.818, 4.942, 18.201], [1.172, 5.723, 21.582], [1.534, 8.789, 17.885], [2.93, 6.698, 19.614], [5.709, 1.123, 14.597], [4.684, 8.453, 21.762], [4.682, 0.478, 21.577], [6.43, 0.447, 23.53], [6.509, 4.132, 16.06], [2.928, 5.698, 23.528], [9.933, 9.571, 22.071], [8.178, 1.734, 23.167], [3.012, 3.796, 19.991], [8.179, 6.983, 23.164], [1.095, 7.769, 19.493], [9.449, 9.889, 16.122], [10.021, 1.622, 15.698], [4.68, 1.736, 23.16], [4.679, 3.202, 21.771], [6.506, 4.977, 18.182], [6.502, 1.302, 19.373], [9.93, 8.136, 23.599], [4.798, 3.513, 17.939], [6.365, 10.137, 18.046], [6.428, 8.138, 23.586], [4.722, 7.605, 19.582], [4.68, 6.988, 23.155], [6.526, 6.591, 19.577], [6.428, 2.888, 23.595], [9.911, 1.419, 19.357], [1.176, 3.199, 21.771], [9.927, 5.694, 23.534], [8.186, 8.448, 21.774], [8.234, 7.811, 19.609], [9.925, 4.318, 22.064], [9.926, 2.886, 23.592], [6.353, 3.848, 19.966], [9.99, 3.902, 19.999], [8.224, 2.356, 19.73], [2.926, 4.319, 22.064], [7.876, 8.778, 17.915], [2.933, 8.137, 23.585], [4.667, 2.404, 19.599], [9.933, 0.445, 23.543], [2.917, 10.186, 18.149], [2.835, 1.354, 19.342], [2.927, 2.887, 23.591], [2.933, 9.57, 22.06], [8.185, 0.472, 21.586], [4.681, 5.723, 21.578], [9.8, 6.556, 19.493], [1.178, 1.734, 23.163], [2.934, 0.446, 23.528], [2.967, 9.231, 19.974], [7.3, 1.044, 16.801], [6.352, 9.168, 19.938], [5.48, 2.237, 16.154], [6.43, 4.319, 22.065], [8.176, 3.194, 21.771], [1.177, 6.985, 23.163], [9.936, 8.995, 20.025], [8.204, 3.595, 18.171], [8.177, 5.722, 21.582], [1.101, 2.405, 19.701], [5.288, 6.06, 14.835], [4.82, 6.203, 17.819], [1.175, 0.476, 21.582], [4.684, 0.884, 17.529], [6.436, 9.571, 22.06], [5.7, 9.706, 14.046], [1.204, 3.46, 17.997], [6.329, 8.774, 15.645], [4.598, 8.857, 17.913], [4.312, 7.404, 15.955], [3.406, 9.006, 10.103], [8.178, 6.084, 17.515], [0.145, 4.798, 16.096], [7.997, 5.578, 12.067], [2.979, 5.063, 18.222], [8.702, 0.81, 16.219], [1.22, 2.936, 15.823], [2.553, 6.087, 15.977], [0.991, 3.338, 11.481], [4.299, 3.23, 12.796], [7.91, 6.197, 14.534], [5.53, 4.01, 12.439], [8.47, 7.781, 15.989], [7.255, 9.707, 12.706], [1.571, 0.688, 16.817]]}, "structure_after_r2SCAN": {"cell_angstrom": [10.5, 10.5, 29.0], "elements": "O O Si O O O O Si O O O Si O O O Si O Si Si O O O O O O O Si O Si Si O O O Si O O Si O Si O Si O O O O Si O O Si O Si O O O O Si O O Si O O Si Si O O Si Si O Si Si O O O O Hf O O O O O O O O O Hf Hf O Hf Hf O O Hf O Hf O O O Hf O Hf Hf O O O O O O Hf Hf O O O Hf Hf O O Hf O Hf O O Hf O O O Hf O O O O Hf Hf O Hf O O O Hf O O O O Hf Hf O O O Lu O O O Lu Lu Be Lu O Lu O O Be Lu O O", "tags": "1000100110000110010010110010011010101111100110011111001110000100111100112212111222122212111221121121212122212211121212112222122111122211211121211111111111111111111", "positions_angstrom": [[6.131, 9.467, 10.156], [10.329, 9.98, 5.627], [3.38, 1.358, 6.33], [6.757, 5.049, 8.523], [0.852, 9.543, 10.074], [6.169, 8.656, 5.826], [4.841, 9.188, 8.009], [0.411, 0.235, 15.582], [5.269, 8.406, 12.436], [3.032, 5.545, 5.401], [8.821, 7.913, 5.702], [7.364, 7.682, 6.37], [7.902, 3.769, 6.554], [7.505, 7.556, 10.85], [1.189, 10.268, 14.264], [0.332, 0.782, 6.445], [10.494, 8.426, 7.735], [3.804, 2.238, 9.389], [10.331, 9.633, 8.824], [9.469, 2.91, 8.551], [8.65, 4.488, 10.411], [4.723, 3.605, 9.151], [6.08, 4.83, 11.058], [4.586, 0.906, 9.972], [10.488, 4.592, 6.846], [1.016, 7.548, 5.436], [8.718, 2.946, 9.989], [3.54, 8.05, 6.064], [9.413, 3.357, 6.99], [6.552, 8.774, 11.534], [3.354, 0.792, 13.075], [0.295, 0.471, 8.048], [7.108, 2.644, 9.789], [10.304, 8.426, 6.105], [1.817, 2.929, 13.304], [1.853, 0.997, 6.009], [1.033, 6.256, 15.867], [1.124, 6.198, 17.556], [2.596, 9.923, 13.545], [3.611, 2.642, 15.083], [2.043, 8.685, 10.74], [9.912, 2.078, 6.123], [6.963, 6.157, 6.066], [6.875, 4.239, 13.259], [0.887, 4.907, 9.404], [3.625, 4.202, 6.168], [1.872, 6.428, 7.567], [0.134, 7.435, 15.346], [8.296, 7.902, 9.38], [2.496, 2.576, 10.232], [6.198, 4.022, 9.659], [2.176, 8.989, 12.32], [3.558, 1.579, 7.937], [3.666, 2.724, 5.478], [9.698, 2.201, 11.019], [4.704, 9.853, 9.497], [3.698, 9.235, 14.558], [4.324, 0.111, 5.863], [2.386, 6.914, 6.083], [5.187, 4.408, 6.535], [7.48, 7.823, 7.969], [0.346, 6.166, 10.369], [4.714, 9.126, 6.407], [2.556, 3.998, 7.391], [9.566, 6.901, 9.66], [3.389, 2.413, 13.431], [6.716, 5.225, 14.539], [1.619, 7.141, 10.53], [6.7, 4.818, 6.912], [1.29, 4.928, 7.803], [10.51, 5.475, 11.79], [8.843, 9.439, 9.432], [6.525, 5.572, 23.144], [1.274, 8.326, 21.384], [9.924, 4.926, 17.866], [1.266, 5.598, 21.193], [1.643, 8.76, 17.48], [3.011, 6.645, 19.272], [5.798, 1.246, 14.263], [4.778, 8.327, 21.372], [4.777, 0.352, 21.187], [6.525, 0.321, 23.14], [6.592, 4.201, 15.84], [3.022, 5.573, 23.138], [10.027, 9.445, 21.682], [8.273, 1.608, 22.777], [3.097, 3.721, 19.62], [8.273, 6.857, 22.774], [1.207, 7.751, 19.104], [9.502, 9.959, 15.803], [10.072, 1.699, 15.405], [4.774, 1.61, 22.771], [4.773, 3.076, 21.382], [6.6, 4.964, 17.893], [6.589, 1.245, 18.998], [10.024, 8.01, 23.209], [4.879, 3.486, 17.616], [6.455, 10.044, 17.616], [6.522, 8.013, 23.196], [4.804, 7.568, 19.215], [4.774, 6.862, 22.766], [6.601, 6.546, 19.276], [6.522, 2.762, 23.206], [9.996, 1.369, 18.927], [1.27, 3.073, 21.381], [10.022, 5.568, 23.144], [8.28, 8.322, 21.384], [8.348, 7.71, 19.218], [10.02, 4.192, 21.674], [10.021, 2.76, 23.202], [6.455, 3.773, 19.604], [10.092, 3.817, 19.62], [8.308, 2.293, 19.314], [3.021, 4.194, 21.674], [8.046, 8.796, 17.598], [3.028, 8.012, 23.195], [4.76, 2.31, 19.231], [10.028, 0.32, 23.153], [3.012, 10.159, 17.769], [2.933, 1.288, 19.006], [3.022, 2.762, 23.201], [3.027, 9.445, 21.67], [8.28, 0.346, 21.196], [4.776, 5.597, 21.189], [9.948, 6.481, 19.202], [1.273, 1.609, 22.773], [3.029, 0.321, 23.138], [3.046, 9.17, 19.586], [7.37, 1.096, 16.469], [6.415, 9.107, 19.539], [5.57, 2.276, 15.871], [6.524, 4.194, 21.676], [8.271, 3.069, 21.382], [1.271, 6.859, 22.773], [10.037, 8.933, 19.636], [8.299, 3.61, 17.816], [8.272, 5.597, 21.192], [1.189, 2.342, 19.289], [5.383, 6.094, 14.525], [4.902, 6.179, 17.484], [1.27, 0.35, 21.192], [4.766, 0.858, 17.172], [6.531, 9.445, 21.671], [5.762, 9.818, 13.893], [1.299, 3.487, 17.64], [6.403, 8.933, 15.53], [4.657, 8.808, 17.547], [4.334, 7.386, 15.658], [3.451, 9.015, 10.073], [8.285, 6.155, 17.285], [0.185, 4.826, 15.747], [8.123, 5.617, 11.967], [3.061, 5.018, 17.888], [8.758, 0.884, 15.879], [1.292, 2.985, 15.48], [2.618, 6.045, 15.6], [0.92, 3.336, 11.314], [4.413, 3.231, 12.556], [7.978, 6.244, 14.31], [5.648, 4.031, 12.309], [8.585, 7.853, 15.684], [7.364, 9.644, 12.647], [1.593, 0.756, 16.595]]}, "run_times": ["melt and quench of 2 cells with the learned potential PET-MAD, 64 runs (163 atoms): 2,660 to 5,688 s each on 4 vCPUs (AMD EPYC, Intel Xeon).", "r²SCAN relaxation, 128 runs (163 atoms): 134 to 571 s each on 16 vCPUs (AMD EPYC, Intel Xeon).", "HSE06 single point, 4 runs (163 atoms): 427 to 854 s each on 16 vCPUs (AMD EPYC, Intel Xeon)."]}